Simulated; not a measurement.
{"material": "RhTe₂ on Si(110)", "family": "metallic compounds on silicon and germanium", "design": {"semiconductor": "Si", "face": "(110)", "contact": "RhTe2"}, "name": "RhTe₂ on Si(110)", "semiconductor": "Si", "semiconductor_face": "(110)", "contact": "RhTe2", "contact_structure": "relaxed from COD 1538719", "contact_space_group": "P-3m1", "spin": "none, so any magnetic order is left out", "terminating_element": null, "segregated_element": null, "method": "Periodic cells of alternating semiconductor and contact, each with two interfaces and its own orientation of the contact, which takes the strain. The learned potential PET-MAD chose each cell's endings and arrangement. Our DFT code then relaxed all but the semiconductor's middle in r²SCAN (PAW, 480 eV). A barrier joins r²SCAN's Fermi level to the bulk's HSE06 band edges through the electrostatic potential in that middle, with spin–orbit coupling in the valence edge. It and the interface energy are means of the cell's two interfaces. The interface energy is against the bulk semiconductor and the strained contact, whose strain energy is the learned potential's, at the chemical potentials given, which are in the middle of any range that is left free, and against the pure element for any added atoms. That with no reservoir has each cell at the potentials that favour it least, of those that the two crystals allow. A relaxation has settled once its forces are under 0.12 eV/Å and the next step promises under 0.03 eV, or once they are under 0.35 eV/Å and two steps have gained under 0.03 eV.", "check_against_measurements": {"summary": "This method failed its comparison with measurements on such contacts. Against published barriers of 12 compound contacts on Si and Ge, half of them sputtered nitrides and most with one reading, it was 0.30 eV off (root mean square). The difference between two contacts was 0.36 eV off, which is worse than the 0.26 eV of predicting none, and had the right sign in only 7 of 18 pairs that differ by 0.2 eV or more. Three of the nitrides, including the worst miss, had an amorphous layer at the interface, which the calculation lacks, but it fails without them too. SiGe and interface energies are unchecked. So these values are this method's, and aren't known to be a real contact's.", "properties": {}}, "notes": ["every interface is clean and at 0 K; the search lets the outer 3 to 4 Å of each crystal mix, which for a reactive metal can take up most or all of the contact, as that may be only 11 Å thick", "the search is short and can miss the lowest arrangement, and the barriers have no image lowering or band bending", "the k-mesh is shifted to leave out the zone's centre, so states at a band's very edge aren't sampled; a negative barrier means that the Fermi level lies in the band, and its size is rough", "VASP supplied the band edges' small steps from the k-mesh to the true extrema, and the spin–orbit shift"], "electron_barrier_eV": 0.57, "hole_barrier_eV": 0.55, "hse06_band_gap_eV": 1.12, "interface_energy_J_per_m2": 0.41, "interface_energy_with_no_reservoir_J_per_m2": 0.89, "values_are": "means over the cells", "cells_without_a_result": 0, "barrier_standard_error_eV": 0.1, "barrier_standard_error_is": "from the 0.14 eV by which such a contact's cells usually scatter", "chemical_potentials_against_the_elements_eV": {"Si": 0.0, "Rh": -0.65, "Te": -0.33}, "cells": [{"contact_face": "(10-10)", "contact_strains_percent": [-1.6, -2.3], "area_angstrom2": 41.8, "formula": "Rh10Si55Te14", "electron_barrier_eV": 0.48, "hole_barrier_eV": 0.64, "interface_energy_J_per_m2": 0.33, "rough_electron_barriers_at_the_semiconductors_upper_and_lower_faces_from_the_field_in_its_middle_eV": [0.64, 0.33], "k_mesh": [4, 4, 1], "largest_force_eV_per_angstrom": 0.066, "relaxation_settled": true, "thickest_mixed_layer_angstrom": 0.9, "contact_atoms": 24, "contact_atoms_over_3.6_angstrom_from_the_semiconductors": 13, "structure_from_the_learned_potential": {"lattice_angstrom": [[3.846, 5.44, 0.0], [-3.846, 5.44, 0.0], [-0.065, 2.096, 39.13]], "species": ["Te", "Te", "Te", "Te", "Rh", "Rh", "Si", "Si", "Si", "Rh", "Rh", "Si", "Si", "Si", "Si", "Si", "Si", "Si", "Si", "Si", "Si", "Si", "Si", "Si", "Si", "Si", "Si", "Si", "Si", "Si", "Si", "Si", "Si", "Si", "Si", "Si", "Si", "Si", "Si", "Si", "Si", "Si", "Si", "Si", "Si", "Si", "Si", "Si", "Si", "Si", "Si", "Si", "Si", "Si", "Si", "Si", "Si", "Si", "Si", "Si", "Si", "Si", "Si", "Te", "Te", "Rh", "Rh", "Te", "Te", "Te", "Te", "Rh", "Rh", "Te", "Te", "Te", "Te", "Rh", "Rh"], "cartesian_positions_angstrom": [[0.043, 1.234, -16.835], [0.047, 6.872, -16.761], [1.77, 3.935, -15.766], [-1.585, 3.947, -15.684], [0.043, 10.677, -14.636], [0.053, 5.846, -14.124], [0.152, 8.129, -13.701], [-2.181, 6.529, -13.438], [2.254, 6.264, -13.322], [2.04, 3.892, -13.044], [-1.955, 4.136, -12.969], [0.07, 4.601, -11.893], [0.012, 9.871, -11.719], [-1.219, 2.344, -11.594], [1.162, 2.318, -11.504], [0.03, 5.516, -9.712], [1.969, 6.82, -9.573], [-1.95, 6.77, -9.548], [-0.011, 10.825, -9.553], [0.016, 4.125, -7.758], [1.901, 2.718, -7.666], [-1.889, 2.744, -7.676], [-0.003, 9.462, -7.662], [-1.93, 6.79, -5.756], [1.94, 6.802, -5.766], [-3.847, 5.429, -5.768], [0.007, 5.45, -5.791], [0.0, 9.519, -3.846], [0.0, 4.08, -3.846], [1.923, 2.72, -3.846], [-1.923, 2.72, -3.846], [-1.923, 6.8, -1.923], [1.923, 6.8, -1.923], [-3.846, 5.44, -1.923], [0.0, 5.44, -1.923], [0.0, 9.519, 0.0], [0.0, 4.08, 0.0], [-1.923, 8.159, 0.0], [-1.923, 2.72, 0.0], [-1.923, 6.8, 1.923], [1.923, 6.8, 1.923], [-3.846, 5.44, 1.923], [0.0, 5.44, 1.923], [0.0, 9.519, 3.846], [0.0, 4.08, 3.846], [-1.923, 8.159, 3.846], [-1.923, 2.72, 3.846], [-1.927, 6.804, 5.788], [1.92, 6.804, 5.788], [-3.851, 5.443, 5.756], [-0.004, 5.443, 5.756], [-0.006, 9.516, 7.661], [-0.006, 4.076, 7.662], [-1.93, 8.153, 7.739], [1.916, 8.153, 7.739], [-0.01, 5.458, 9.551], [-0.01, 10.897, 9.55], [-1.932, 6.814, 9.711], [1.914, 6.814, 9.712], [-0.01, 3.969, 11.338], [-0.01, 9.406, 11.336], [-1.934, 8.088, 11.758], [1.914, 8.088, 11.759], [-0.012, 5.513, 13.344], [-0.013, 0.076, 13.337], [1.912, 7.104, 13.974], [-1.938, 7.104, 13.972], [-0.012, 3.038, 15.192], [-0.014, 8.479, 15.175], [-1.946, 5.956, 16.518], [1.92, 5.96, 16.521], [-0.017, 7.37, 17.653], [-0.011, 1.934, 17.685], [-1.946, 3.33, 18.82], [1.916, 3.314, 18.853], [-0.013, 0.664, 20.028], [-0.021, 6.039, 19.93], [-1.879, 7.468, 21.184], [1.843, 7.487, 21.141]]}, "structure_relaxed_in_r2scan": {"lattice_angstrom": [[3.846, 5.44, 0.0], [-3.846, 5.44, 0.0], [-0.05, 2.228, 39.147]], "species": ["Te", "Te", "Te", "Te", "Rh", "Rh", "Si", "Si", "Si", "Rh", "Rh", "Si", "Si", "Si", "Si", "Si", "Si", "Si", "Si", "Si", "Si", "Si", "Si", "Si", "Si", "Si", "Si", "Si", "Si", "Si", "Si", "Si", "Si", "Si", "Si", "Si", "Si", "Si", "Si", "Si", "Si", "Si", "Si", "Si", "Si", "Si", "Si", "Si", "Si", "Si", "Si", "Si", "Si", "Si", "Si", "Si", "Si", "Si", "Si", "Si", "Si", "Si", "Si", "Te", "Te", "Rh", "Rh", "Te", "Te", "Te", "Te", "Rh", "Rh", "Te", "Te", "Te", "Te", "Rh", "Rh"], "cartesian_positions_angstrom": [[0.044, 1.166, -16.882], [0.026, 6.877, -16.934], [1.754, 4.021, -15.778], [-1.599, 4.01, -15.715], [0.04, 10.646, -14.655], [0.046, 5.793, -14.186], [0.125, 8.095, -13.8], [-2.178, 6.491, -13.449], [2.246, 6.271, -13.365], [2.086, 3.896, -12.973], [-1.995, 4.094, -12.937], [0.062, 4.608, -11.92], [0.019, 9.913, -11.673], [-1.204, 2.347, -11.598], [1.17, 2.317, -11.511], [0.022, 5.498, -9.725], [1.97, 6.812, -9.57], [-1.95, 6.776, -9.532], [-0.002, 10.828, -9.49], [0.01, 4.123, -7.761], [1.898, 2.718, -7.651], [-1.889, 2.731, -7.669], [-0.0, 9.45, -7.626], [-1.932, 6.792, -5.752], [1.937, 6.8, -5.763], [-3.846, 5.428, -5.757], [0.005, 5.444, -5.797], [0.0, 9.519, -3.846], [0.0, 4.08, -3.846], [1.923, 2.72, -3.846], [-1.923, 2.72, -3.846], [-1.923, 6.8, -1.923], [1.923, 6.8, -1.923], [-3.846, 5.44, -1.923], [0.0, 5.44, -1.923], [0.0, 9.519, 0.0], [0.0, 4.08, 0.0], [-1.923, 8.159, 0.0], [-1.923, 2.72, 0.0], [-1.923, 6.8, 1.923], [1.923, 6.8, 1.923], [-3.846, 5.44, 1.923], [0.0, 5.44, 1.923], [0.0, 9.519, 3.846], [0.0, 4.08, 3.846], [-1.923, 8.159, 3.846], [-1.923, 2.72, 3.846], [-1.926, 6.805, 5.788], [1.921, 6.804, 5.787], [-3.848, 5.439, 5.758], [-0.002, 5.44, 5.755], [-0.003, 9.508, 7.662], [-0.004, 4.069, 7.657], [-1.928, 8.146, 7.738], [1.92, 8.144, 7.738], [-0.006, 5.448, 9.542], [-0.004, 10.889, 9.547], [-1.928, 6.804, 9.7], [1.918, 6.802, 9.701], [-0.008, 3.935, 11.325], [-0.005, 9.371, 11.329], [-1.931, 8.064, 11.741], [1.92, 8.06, 11.744], [-0.013, 5.517, 13.313], [-0.007, 0.073, 13.325], [1.916, 7.086, 13.962], [-1.936, 7.091, 13.957], [-0.014, 3.04, 15.16], [-0.012, 8.488, 15.138], [-1.941, 5.957, 16.512], [1.922, 5.944, 16.508], [-0.007, 7.386, 17.612], [-0.018, 1.946, 17.636], [-1.941, 3.396, 18.723], [1.916, 3.37, 18.743], [-0.016, 0.716, 20.021], [-0.011, 6.09, 19.89], [-1.876, 7.566, 21.106], [1.85, 7.589, 21.083]]}}, {"contact_face": "(10-10)", "contact_strains_percent": [-1.6, -2.3], "area_angstrom2": 62.8, "formula": "Rh19Si84Te24", "electron_barrier_eV": 0.66, "hole_barrier_eV": 0.46, "interface_energy_J_per_m2": 0.49, "k_mesh": [4, 4, 1], "largest_force_eV_per_angstrom": 0.044, "relaxation_settled": true, "thickest_mixed_layer_angstrom": 0.5, "contact_atoms": 43, "contact_atoms_over_3.6_angstrom_from_the_semiconductors": 27, "structure_from_the_learned_potential": {"lattice_angstrom": [[3.846, 5.44, 0.0], [-7.693, 5.44, 0.0], [2.813, 2.104, 41.936]], "species": ["Te", "Te", "Te", "Te", "Te", "Te", "Rh", "Rh", "Rh", "Rh", "Rh", "Si", "Si", "Si", "Si", "Si", "Si", "Si", "Si", "Si", "Si", "Si", "Si", "Si", "Si", "Si", "Si", "Si", "Si", "Si", "Si", "Si", "Si", "Si", "Si", "Si", "Si", "Si", "Si", "Si", "Si", "Si", "Si", "Si", "Si", "Si", "Si", "Si", "Si", "Si", "Si", "Si", "Si", "Si", "Si", "Si", "Si", "Si", "Si", "Si", "Si", "Si", "Si", "Si", "Si", "Si", "Si", "Si", "Si", "Si", "Si", "Si", "Si", "Si", "Si", "Si", "Si", "Si", "Si", "Si", "Si", "Si", "Si", "Si", "Si", "Si", "Si", "Si", "Si", "Si", "Si", "Rh", "Si", "Si", "Si", "Si", "Rh", "Rh", "Rh", "Rh", "Te", "Te", "Te", "Te", "Te", "Te", "Rh", "Rh", "Rh", "Te", "Te", "Te", "Te", "Te", "Te", "Rh", "Rh", "Rh", "Te", "Te", "Te", "Te", "Te", "Te", "Rh", "Rh", "Rh"], "cartesian_positions_angstrom": [[-2.522, 8.092, -15.632], [-0.109, 0.589, -15.622], [-1.303, 4.305, -15.41], [1.574, 3.304, -14.502], [0.619, 6.997, -13.961], [-4.389, 5.468, -13.727], [-1.959, 6.566, -13.633], [-6.937, 6.437, -13.124], [-2.191, 3.816, -12.905], [-4.314, 8.06, -12.712], [1.94, 5.08, -12.686], [-1.101, 1.989, -11.954], [-0.196, 4.448, -11.765], [-2.04, 7.929, -11.738], [-3.555, 10.059, -11.741], [-4.036, 3.992, -11.509], [1.424, 2.598, -11.453], [2.039, 6.747, -9.744], [-0.017, 5.521, -9.679], [-1.986, 6.805, -9.653], [-3.923, 5.452, -9.638], [-3.768, 10.811, -9.508], [-5.807, 6.856, -9.474], [-1.899, 2.734, -7.806], [-0.001, 4.134, -7.742], [-1.923, 8.125, -7.696], [-3.855, 4.062, -7.731], [-3.819, 9.484, -7.614], [1.915, 2.773, -7.603], [-1.918, 6.785, -5.765], [-5.765, 6.792, -5.742], [-1.92, 1.395, -5.821], [-3.842, 5.421, -5.785], [-0.004, 0.02, -5.747], [0.008, 5.449, -5.779], [-3.846, 4.08, -3.846], [-3.846, 9.519, -3.846], [0.0, 4.08, -3.846], [-1.923, 8.159, -3.846], [1.923, 2.72, -3.846], [-1.923, 2.72, -3.846], [-1.923, 6.8, -1.923], [-5.77, 6.8, -1.923], [-1.923, 1.36, -1.923], [-3.846, 5.44, -1.923], [0.0, 0.0, -1.923], [0.0, 5.44, -1.923], [-3.846, 4.08, 0.0], [-3.846, 9.519, 0.0], [0.0, 4.08, 0.0], [-1.923, 8.159, 0.0], [1.923, 2.72, 0.0], [-1.923, 2.72, 0.0], [-1.923, 6.8, 1.923], [-5.77, 6.8, 1.923], [-1.923, 1.36, 1.923], [-3.846, 5.44, 1.923], [0.0, 0.0, 1.923], [0.0, 5.44, 1.923], [-3.846, 4.08, 3.846], [-3.846, 9.519, 3.846], [0.0, 4.08, 3.846], [-1.923, 8.159, 3.846], [1.923, 2.72, 3.846], [-1.923, 2.72, 3.846], [-1.934, 6.793, 5.775], [-5.765, 6.808, 5.758], [-1.927, 1.353, 5.78], [-3.854, 5.432, 5.758], [0.007, 0.006, 5.776], [-0.012, 5.434, 5.786], [1.933, 2.771, 7.644], [-3.867, 4.042, 7.654], [-0.022, 4.075, 7.725], [-3.821, 9.549, 7.72], [-1.943, 8.127, 7.72], [-1.934, 2.689, 7.725], [-3.912, 5.43, 9.527], [-5.749, 6.896, 9.562], [-1.966, 6.722, 9.637], [-7.623, 5.491, 9.654], [1.921, 6.728, 9.65], [-0.035, 5.395, 9.693], [-3.965, 3.944, 11.346], [2.005, 2.934, 11.395], [-2.006, 2.676, 11.536], [-2.021, 7.984, 11.616], [-3.725, 9.675, 11.648], [-0.039, 4.091, 11.691], [-4.286, 5.082, 13.311], [-5.316, 7.212, 13.322], [0.257, 7.759, 13.442], [-0.29, 5.444, 13.722], [-2.336, 7.191, 13.918], [-3.371, 10.461, 13.964], [-1.301, 2.7, 13.962], [-2.383, 4.81, 14.702], [0.609, 1.788, 14.866], [-4.195, 8.457, 15.02], [-5.361, 3.81, 15.025], [1.281, 4.339, 15.67], [-3.29, 2.503, 16.084], [-4.963, 6.14, 16.265], [-0.404, 1.624, 17.367], [-2.995, 8.961, 17.391], [-1.771, 5.302, 17.339], [0.297, 3.992, 18.272], [-0.955, 7.61, 18.302], [-6.112, 5.791, 18.574], [-5.416, 8.142, 19.506], [1.015, 6.259, 19.495], [-4.077, 4.408, 19.557], [-7.293, 5.355, 20.876], [-0.801, 3.608, 20.676], [-2.112, 7.164, 20.686], [-0.152, 5.875, 21.888], [-5.286, 3.959, 21.904], [1.13, 2.257, 21.885], [1.785, 4.527, 23.092], [-3.274, 2.694, 23.076], [-4.589, 6.29, 22.948], [-0.025, 1.833, 24.227], [-1.243, 5.505, 24.357], [-2.605, 8.941, 24.299], [-0.507, 7.827, 25.478], [-5.763, 5.826, 25.306], [0.658, 4.074, 25.479]]}, "structure_relaxed_in_r2scan": {"lattice_angstrom": [[3.846, 5.44, 0.0], [-7.693, 5.44, 0.0], [2.85, 2.191, 41.864]], "species": ["Te", "Te", "Te", "Te", "Te", "Te", "Rh", "Rh", "Rh", "Rh", "Rh", "Si", "Si", "Si", "Si", "Si", "Si", "Si", "Si", "Si", "Si", "Si", "Si", "Si", "Si", "Si", "Si", "Si", "Si", "Si", "Si", "Si", "Si", "Si", "Si", "Si", "Si", "Si", "Si", "Si", "Si", "Si", "Si", "Si", "Si", "Si", "Si", "Si", "Si", "Si", "Si", "Si", "Si", "Si", "Si", "Si", "Si", "Si", "Si", "Si", "Si", "Si", "Si", "Si", "Si", "Si", "Si", "Si", "Si", "Si", "Si", "Si", "Si", "Si", "Si", "Si", "Si", "Si", "Si", "Si", "Si", "Si", "Si", "Si", "Si", "Si", "Si", "Si", "Si", "Si", "Si", "Rh", "Si", "Si", "Si", "Si", "Rh", "Rh", "Rh", "Rh", "Te", "Te", "Te", "Te", "Te", "Te", "Rh", "Rh", "Rh", "Te", "Te", "Te", "Te", "Te", "Te", "Rh", "Rh", "Rh", "Te", "Te", "Te", "Te", "Te", "Te", "Rh", "Rh", "Rh"], "cartesian_positions_angstrom": [[-2.6, 7.954, -15.548], [-0.161, 0.517, -15.593], [-1.406, 4.212, -15.417], [1.504, 3.238, -14.478], [0.586, 6.937, -13.902], [-4.449, 5.446, -13.728], [-1.985, 6.471, -13.497], [-7.02, 6.378, -13.104], [-2.231, 3.763, -12.879], [-4.3, 8.057, -12.752], [1.944, 5.003, -12.707], [-1.059, 2.029, -11.879], [-0.217, 4.444, -11.767], [-2.062, 7.915, -11.688], [-3.582, 10.001, -11.687], [-4.04, 3.974, -11.479], [1.426, 2.562, -11.473], [2.036, 6.742, -9.714], [-0.009, 5.505, -9.674], [-1.981, 6.79, -9.613], [-3.924, 5.451, -9.626], [-3.777, 10.799, -9.475], [-5.812, 6.848, -9.472], [-1.9, 2.733, -7.794], [-0.002, 4.128, -7.732], [-1.926, 8.122, -7.674], [-3.859, 4.057, -7.722], [-3.825, 9.467, -7.59], [1.906, 2.761, -7.6], [-1.916, 6.779, -5.756], [-5.767, 6.788, -5.739], [-1.922, 1.394, -5.815], [-3.842, 5.42, -5.784], [-0.008, 0.019, -5.743], [0.009, 5.446, -5.779], [-3.846, 4.08, -3.846], [-3.846, 9.519, -3.846], [0.0, 4.08, -3.846], [-1.923, 8.159, -3.846], [1.923, 2.72, -3.846], [-1.923, 2.72, -3.846], [-1.923, 6.8, -1.923], [-5.77, 6.8, -1.923], [-1.923, 1.36, -1.923], [-3.846, 5.44, -1.923], [0.0, 0.0, -1.923], [0.0, 5.44, -1.923], [-3.846, 4.08, 0.0], [-3.846, 9.519, 0.0], [0.0, 4.08, 0.0], [-1.923, 8.159, 0.0], [1.923, 2.72, 0.0], [-1.923, 2.72, 0.0], [-1.923, 6.8, 1.923], [-5.77, 6.8, 1.923], [-1.923, 1.36, 1.923], [-3.846, 5.44, 1.923], [0.0, 0.0, 1.923], [0.0, 5.44, 1.923], [-3.846, 4.08, 3.846], [-3.846, 9.519, 3.846], [0.0, 4.08, 3.846], [-1.923, 8.159, 3.846], [1.923, 2.72, 3.846], [-1.923, 2.72, 3.846], [-1.929, 6.798, 5.777], [-5.76, 6.81, 5.755], [-1.923, 1.354, 5.781], [-3.848, 5.434, 5.753], [0.013, 0.006, 5.775], [-0.011, 5.434, 5.789], [1.94, 2.773, 7.638], [-3.858, 4.051, 7.649], [-0.018, 4.072, 7.725], [-3.814, 9.55, 7.715], [-1.933, 8.134, 7.719], [-1.932, 2.687, 7.729], [-3.898, 5.455, 9.511], [-5.748, 6.906, 9.552], [-1.943, 6.746, 9.65], [-7.614, 5.488, 9.643], [1.934, 6.724, 9.649], [-0.023, 5.397, 9.688], [-3.936, 3.975, 11.324], [2.008, 2.933, 11.393], [-2.019, 2.672, 11.531], [-2.004, 8.016, 11.626], [-3.727, 9.682, 11.636], [-0.039, 4.094, 11.706], [-4.218, 5.097, 13.309], [-5.296, 7.21, 13.325], [0.264, 7.741, 13.464], [-0.263, 5.43, 13.754], [-2.321, 7.175, 13.914], [-3.407, 10.448, 13.941], [-1.254, 2.716, 13.906], [-2.345, 4.816, 14.755], [0.61, 1.762, 14.846], [-4.154, 8.427, 15.026], [-5.346, 3.829, 15.008], [1.322, 4.313, 15.687], [-3.277, 2.554, 16.097], [-4.952, 6.151, 16.266], [-0.414, 1.613, 17.322], [-2.961, 8.948, 17.38], [-1.728, 5.32, 17.355], [0.303, 3.963, 18.274], [-0.932, 7.65, 18.318], [-6.099, 5.788, 18.542], [-5.388, 8.147, 19.467], [1.013, 6.256, 19.487], [-4.088, 4.437, 19.59], [-7.304, 5.343, 20.835], [-0.809, 3.574, 20.663], [-2.091, 7.161, 20.681], [-0.161, 5.85, 21.876], [-5.297, 3.974, 21.894], [1.13, 2.246, 21.837], [1.777, 4.52, 23.054], [-3.315, 2.679, 23.043], [-4.596, 6.3, 22.951], [-0.036, 1.818, 24.162], [-1.287, 5.47, 24.314], [-2.643, 8.957, 24.275], [-0.583, 7.793, 25.41], [-5.795, 5.83, 25.287], [0.635, 4.062, 25.428]]}}], "notes_on_the_results": {"notes": ["the search could add or remove atoms at the chemical potentials given, as if from a reservoir, and the interface energy includes what that gained; had the two crystals been their only source, with pure elements left over, the same cells would give 0.89 J/m², or less if those elements reacted in turn"]}, "run_times": ["structure search with the learned potential PET-MAD, 2 runs (79 to 127 atoms): 340 to 613 s each on 16 vCPUs (AMD EPYC).", "r²SCAN relaxation in our DFT code, 2 runs (79 to 127 atoms): 74 to 167 s each on 16 vCPUs (Intel Xeon).", "r²SCAN single point in our DFT code (79 atoms): 279 s on 16 vCPUs (Intel Xeon).", "r²SCAN single point in our DFT code (127 atoms): 215 s on 16 vCPUs (Intel Xeon)."]}